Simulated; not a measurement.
{"formula": "Eu2GeO5", "space_group": "C2/c", "property": "relaxed structure and formation energy", "method": {"name": "r²SCAN", "program": "dft", "known_error": "On oxides and halides in our tests, it missed measured formation enthalpies by 0.07 eV per atom and volumes by 1% on average. Its competing phases and elements may have used any of our builds. Put on one zero, their energies agreed within 0.13 meV per atom in nine of ten, but about one magnetic run in fifty ended in another state."}, "notes": ["A learned potential took the relaxation's first steps, and DFT finished it. No distortion of lower symmetry was looked for, except any that an order of spins or orbitals brings, so the crystal may be unstable against one.", "The hull is built from a list of measured and predicted phases of these elements, in the same method. Most of those were relaxed by a learned potential and then loosely by DFT, which in a few left the potential's cell as it was.", "A label such as Eu1 counts that element's sites, in the structure's order.", "r²SCAN puts Eu's filled 4f levels too high, which narrows the gap of a compound of divalent Eu or closes it, and its volume can be 5% too small. It also binds trivalent Eu too weakly, by about 0.6 eV for each Eu atom beyond its usual error, in our test against measurement.", "Its gap is called direct or indirect in the zone of the magnetic cell, which is twice as large as the crystal's primitive cell and folds its bands.", "Beside the open 4f shell of trivalent Ce, Eu or Yb, the gap in r²SCAN usually opens at the 4f levels, and was 4 to 8 times too narrow in our tests on five oxides.", "r²SCAN can choose the wrong magnetic order, or give one to a crystal that really has none."], "caution": "Some of these results are doubtful; see the notes after them.", "values": {"formation_energy_eV_per_atom": -2.707, "energy_above_hull_meV_per_atom": 24, "cohesive_energy_eV_per_atom": 5.51, "band_gap_eV": 0.29, "gap_is_direct": true, "least_direct_gap_eV": 0.29, "density_g_per_cm3": 6.35, "volume_Å3_per_atom": 14.93, "magnetic_order": "antiferromagnetic", "kind_of_order_is_decided_in_this_method": true, "net_moment_μB_per_formula_unit": 0.0, "dimensions_of_bonding": 3, "is_polar": false, "nearest_neighbours_Å": {"Ge–O": 1.74, "Eu–O": 2.26}, "neighbours": {"Eu1": "7 O at 2.26 to 2.73 Å [1 more O at 3.50 Å]", "Eu2": "6 O at 2.28 to 2.36 Å", "Ge": "4 O (1 at 1.74, 2 at 1.75 and 1 at 1.77 Å) [GeO₄ tetrahedron, angles 100 to 116°]", "O1": "4 Eu at 2.26 to 2.45 Å", "O2, O4 and O5": "1 Ge at 1.74 to 1.75 Å and 2 Eu at 2.32 to 2.39 Å", "O3": "1 Ge at 1.77 Å and 3 Eu (1 at 2.33, 1 at 2.43 and 1 at 2.73 Å)"}, "shortest_distances_of_other_pairs_Å": {"Eu–Ge": 3.26, "Eu–Eu": 3.52}, "lowest_mixture_of_other_formulas": [{"formula": "Eu4GeO8", "space_group": "Pnma", "share_of_atoms": 0.542, "formation_energy_eV_per_atom": -2.894, "structure_is_by_analogy": true}, {"formula": "Eu2Ge2O7", "space_group": "Fd-3m", "share_of_atoms": 0.458, "formation_energy_eV_per_atom": -2.515, "structure_is_by_analogy": true}], "energy_above_that_mixture_meV_per_atom": 14}, "structure": {"cell": {"a": 15.013, "b": 6.979, "c": 10.739, "beta": 121.86}, "sites": [["Eu", "8f", 0.0362, 0.244, 0.4666], ["Eu", "8f", 0.1401, 0.1219, 0.8363], ["Ge", "8f", 0.1826, 0.4104, 0.3091], ["O", "8f", 0.0152, 0.0942, 0.8944], ["O", "8f", 0.0848, 0.5002, 0.1382], ["O", "8f", 0.1172, 0.2088, 0.3231], ["O", "8f", 0.199, 0.148, 0.6743], ["O", "8f", 0.2021, 0.4256, 0.9443]], "relaxed_in": "r²SCAN", "before_relaxation": {"source": "a guess, made by putting other elements into another crystal's structure, and relaxing or resizing it with learned potentials", "space_group": "C2/c", "cell": {"a": 15.14, "b": 7.011, "c": 10.7, "beta": 121.72}, "sites": [["Eu", "8f", 0.0369, 0.2452, 0.4692], ["Eu", "8f", 0.1412, 0.1163, 0.8409], ["Ge", "8f", 0.1844, 0.4079, 0.305], ["O", "8f", 0.0134, 0.0905, 0.8926], ["O", "8f", 0.0896, 0.4872, 0.1289], ["O", "8f", 0.1195, 0.2121, 0.3271], ["O", "8f", 0.1981, 0.1538, 0.6776], ["O", "8f", 0.2036, 0.4217, 0.9365]]}}, "notes_on_the_results": {"notes": ["Through its 7 O, Eu1 shares edges with 6 Eu and 1 Ge, and corners with 1 Eu and 3 Ge. Through its 6 O, Eu2 shares edges with 5 Eu, and corners with 1 Eu (Eu–O–Eu 139°) and 4 Ge. Through its 4 O, Ge shares an edge with 1 Eu, and corners with 7 Eu.", "The formation energy is relative to distorted bcc Eu (antiferromagnetic in r²SCAN), diamond Ge and O₂ molecules.", "The crystal lies 24 meV per atom above another structure of this formula, one built by analogy with a form of Y₂GeO₅, in space group Pnma. That structure has a formation energy of −2.730 eV per atom and 13.8 Å³ per atom, and is listed with 32 atoms in its primitive cell. On its own mesh of k-points, that structure's gap is 0.4 eV in r²SCAN (a full calculation may find another magnetic order, and a gap that differs by about 1 eV).", "Another structure of this formula, one from the Materials Project in space group P2_1/c, lies 21 meV per atom below the crystal.", "The relaxed crystal is itself among the listed phases, one built by analogy with a form of Y₂GeO₅.", "Its Eu has a moment of about 6 μB, which marks it as trivalent, or nearly so. The real trivalent ion has no moment in its ground state, since its orbital moment, which is left out here, cancels its spin. r²SCAN also puts its one empty majority-spin 4f level at or just above the Fermi level, which closes any real gap or makes it far too narrow.", "In its magnetic order, a distortion strains the crystal by up to 0.5% and shifts atoms by up to 0.05 Å, which is averaged out in the structure that is given. Before that averaging, half of Eu1 has 7 O (6 at 2.28 to 2.45 and 1 at 2.77 Å) and half has 7 O at 2.25 to 2.70 Å; half of Eu2 has 6 O at 2.28 to 2.35 Å and half has 6 O at 2.27 to 2.37 Å."]}, "run_times": {"relaxation_and_ground_state": ["The learned potential PET-OMat, first guess at the structure, which DFT may not use (32 atoms): 12 s on 4 vCPUs (AMD EPYC).", "r²SCAN single point, 61 runs (spin-polarised): from 11 s (32 atoms, 30 k-points, light settings) to 4.0 min (32 atoms, 100 k-points) on 16 vCPUs, summing to 44 min.", "r²SCAN relaxation, 3 runs (spin-polarised): from 66 s (32 atoms, 45 k-points, 6 steps) to 4.2 min (64 atoms, 24 k-points, 7 steps) on 16 vCPUs (Intel Xeon), summing to 8.6 min.", "r²SCAN single point with band energies, 2 runs (64 atoms, 50 k-points, spin-polarised): 2.5 min (bands at 14 k-points) and 6.5 min (bands at 116 k-points) on 16 vCPUs (Intel Xeon).", "Together these used 16 vCPU-hours."]}}